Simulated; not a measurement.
{"material": "rutile TiO₂, as a (110) film at −3% biaxial strain", "wanted": "its permittivity, soft modes and gap, as a capacitor's dielectric", "series": ["rutile TiO₂, as a (hkl) film at −3% biaxial strain: the film's plane changes", "rutile TiO₂, as a (110) film under biaxial strain: the strain changes"], "method": "Plane-wave PAW DFT in VASP 6.6.1 (a patched build, r10), at 0 K and without spin, in a neutral periodic cell, Ti₈O₁₆. It has a cutoff of 600 eV, mostly the GW potentials, a correction for Pulay stress, and 16 k-points, moved a quarter of a step off Γ. The learned potential PET-MAD searched for distortions from 33 shaken starts, and PBEsol relaxed its lowest 2 minima and went on from the lowest. Each functional relaxed the atoms and the lattice itself, and went on downhill wherever a vibration at Γ was unstable, alone or with a strain, whose stiffness was taken from the learned potential. So only distortions with this cell's period were tried. The film is a bulk cell with no surfaces, which can stretch and shear out of its plane. Its strain is counted from the stress-free cell's lattice in the same functional, made tetragonal at its own volume, and is positive in tension. Force constants are by central differences: along all 69 directions in PBEsol, and along the soft and polar ones (10 in r²SCAN+rVV10 and 11 in the LDA) in the others, with PBEsol's between the rest. Optical permittivities and Born charges are by perturbation theory, which VASP doesn't have for meta-GGAs. So each permittivity that is labelled r²SCAN+rVV10 has that functional's structure and forces, but PBEsol's optical part and Born charges on that structure. For fields of 1 MV/cm, the atoms are relaxed at fixed strain under the field's forces on their zero-field Born charges, with the symmetry that the field leaves. Gaps are on a finer mesh through Γ. A hybrid's is for the r²SCAN+rVV10 structure, as PBEsol's gap there plus the hybrid's change from it on a coarse mesh. The dielectric-dependent hybrid is PBE0 with its share of exact exchange set to 1 over PBEsol's mean optical permittivity there.", "definitions": "Permittivities are relative and at fixed strain, for one domain with classical ions at 0 K, and have no part from moving walls, hopping defects or carriers. a, b and c are the conventional axes of the ideal rutile structure, as this cell deforms them. Where it shears them, values along a, b and c are along the three perpendicular directions that lie nearest to them. A mean is a third of the trace. A numerical range is for every force constant being 0.1 eV/Å² stiffer or softer, and a permittivity is given as over a value where a direction that carries a dipole is too flat to resolve. The permittivity between two fields is the change in electric displacement over the change in field, each applied to the relaxed cell. An axis's soft mode is the lowest transverse vibration that gives at least a tenth of the ions' permittivity along it, or else the one that gives most. Where several give about a tenth, a slight change in the forces can change which that is. Even with no strain, a film's plane can split equal vibrations, and so their share. A negative frequency is an imaginary one. A polar distortion is one that allows a polarisation which the ions on their ideal sites wouldn't, and may be only a dopant's off-centring. Shifts are from the nearest ideal sites, less the anions' mean shift. Their polarisation has no part from the electrons, and includes that of the atoms that move around a dopant or vacancy, which isn't ferroelectricity. Space groups hold within 0.012 Å, and coordinations are Hoppe's effective ones. A cell's framework is the bonds of the cations on Ti's sites, up to 1.3 times each one's mean length. The cell counts as its phase while it keeps most of the ideal framework's bonds, gains few others, and keeps roughly its shape, so it may be tilted, distorted, or rebuilt around a dopant.", "known_errors": ["Against measurements, where the first method is judged by marks that were set beforehand. In these checks alone, a cell with any polar distortion counts as having a 1/ε of 0, since none of the measured crystals is ferroelectric.", "1/ε of rutile, anatase, SnO₂ and GeO₂ at room temperature, in r²SCAN+rVV10, PBEsol and the LDA: 7 values are off by a mean 27%, 31% and 21%, or with signs −23%, −31% and −19% (mark 20%). That misses.", "1/ε of rutile, titanates and BaZrO₃ under 50 K, in r²SCAN+rVV10, PBEsol and the LDA: 6 values are off by a mean 32%, 49% and 31%, or with signs −27%, −49% and −2.7% (mark 20%). That misses.", "1/ε between undoped oxides or their axes, in r²SCAN+rVV10, PBEsol and the LDA: 20 changes are off by 23%, 24% and 26% of their mean size (mark 50%); the sign is right in 20, 20 and 20 of 20 (mark 80%). That passes. Scored again afterwards, with each polar cell's own permittivity: 20 changes are off by 24%, 26% and 26% of their mean size; the sign is right in 20, 19 and 20 of 20.", "Anatase's soft mode under strain, with no measurement on strained rutile, in r²SCAN+rVV10, PBEsol and the LDA: 3 changes are off by 113%, 121% and 62% of their mean size (mark 50%); the sign is right in 3, 3 and 3 of 3 (mark 100%). That misses.", "SrTiO₃'s permittivity between ±1 MV/cm at room temperature, from a fit that is probably extrapolated, and which of two directions in rutile a field lowers more, in r²SCAN+rVV10, PBEsol and the LDA: 1 value is off by 39%, 54% and 17%, or with signs 39%, 54% and 17% (mark 30%); the sign is right in 1, 1 and 1 of 1 (mark 100%). That misses.", "Undoped oxides' soft modes at room temperature, in r²SCAN+rVV10, PBEsol and the LDA: 11 values are off by a mean 17%, 27% and 15%, or with signs −14%, −27% and −9% (mark 15%). That misses.", "Lattice constants from rutile to RuO₂, IrO₂ and SnO₂, in r²SCAN+rVV10, PBEsol and the LDA: 6 changes are off by 10%, 17% and 16% of their mean size (mark 20%); the sign is right in 6, 6 and 6 of 6 (mark 100%). That passes.", "Undoped oxides' lattice constants at room temperature, in r²SCAN+rVV10, PBEsol and the LDA: 12 values are off by a mean 0.2%, 0.3% and 1.2%, or with signs −0.2%, −0.3% and −1.2% (mark 0.5%). That passes.", "Undoped oxides' optical permittivity, which for the first method is PBEsol's on its structure, in r²SCAN+rVV10, PBEsol and the LDA: 7 values are off by a mean 15%, 16% and 15%, or with signs 15%, 16% and 15% (mark 10%). That misses.", "Undoped oxides' gaps, mostly optical ones, in HSE06, the dielectric-dependent hybrid, r²SCAN+rVV10, PBEsol and the LDA: 18 values are off by a mean 8%, 6%, 29%, 42% and 40%, or with signs −2.6%, 3.0%, −29%, −42% and −40% (mark 10%); 11 changes are off by 38%, 20%, 38%, 48% and 43% of their mean size (mark 50%); the sign is right in 10, 11, 10, 9 and 10 of 11 (mark 80%). That passes.", "Undoped rutile TiO₂ is much too soft here. Its permittivity in r²SCAN+rVV10 is about 270 along a and 440 along c, against a measured 90 and 167 at room temperature, and 115 and 251 at 4 K (Samara and Peercy). So it probably turns polar too readily with strain or dopants. In PBEsol even the stress-free crystal distorts, by its vibration at (½, ½, ¼), which the real one doesn't.", "A ferroelectric cell's permittivity is that of one frozen domain. So a dopant or strain that makes it more polar can lower it here, and yet raise it at room temperature, by bringing the Curie point nearer. No such permittivity has a check against measurements.", "A finer k-mesh moved a soft mode's force constant by up to 0.1 eV/Å² in rutile, anatase and SrTiO₃, which is about 3% of a permittivity of 100, and 30% of one of 1,000. Equivalent axes can differ by as much. Four cases were repeated whole on finer meshes, which moved their gaps by under 1%.", "In the first 63 repeats in Quantum ESPRESSO, with other potentials, PBEsol's 1/ε differed by a median 3%. Soft crystals differed more: KTaO₃'s permittivity was about 330 here and 2,500 there, and BaO's 109 and 75.", "The learned potential slightly favours polar forms. Of the first 135 cells that were searched again from another seed, two ended lower, by 1 and 4 meV per formula unit. "], "static_permittivity_normal_to_the_film": {"r²SCAN+rVV10": 76.0, "PBEsol": 65.1, "LDA": 77.3}, "static_permittivity_along_a_b_c": {"r²SCAN+rVV10": [59.8, 59.8, 101], "PBEsol": [55.3, 55.3, 115], "LDA": [55.2, 66.3, 104]}, "mean_static_permittivity": {"r²SCAN+rVV10": 73.6, "PBEsol": 75.3, "LDA": 75.1}, "principal_static_permittivities": {"r²SCAN+rVV10": [43.5, 76.0, 101], "PBEsol": [45.6, 65.1, 115], "LDA": [43.2, 78.3, 104]}, "optical_permittivity_along_a_b_c": {"PBEsol on the r²SCAN+rVV10 structure": [6.87, 6.87, 8.26], "PBEsol": [6.76, 6.76, 8.2], "LDA": [6.95, 7.06, 8.37]}, "normal to the film": {"static_permittivity's_numerical_range": {"r²SCAN+rVV10": [73.8, 78.5], "PBEsol": [63.4, 67.0], "LDA": [75.0, 79.7]}, "permittivity_between_fields_of_±1_MV_per_cm": {"r²SCAN+rVV10": 78.1, "PBEsol": 66.3, "LDA": 80.8}, "polarisation_gained_in_each_field_uC_per_cm2": {"r²SCAN+rVV10": [6.83, 6.83], "PBEsol": [5.79, 5.79], "LDA": [7.07, 7.07]}, "energy_stored_in_each_field_J_per_cm3": {"r²SCAN+rVV10": [3.45, 3.45], "PBEsol": [2.92, 2.92], "LDA": [3.62, 3.62]}}, "soft_mode_along_a_b_c_per_cm": {"r²SCAN+rVV10": [119, 119, 115], "PBEsol": [122, 122, 109], "LDA": [121, 121, 115]}, "its_share_of_the_ions'_permittivity": {"r²SCAN+rVV10": [0.27, 0.27, 0.43], "PBEsol": [0.23, 0.23, 0.44], "LDA": [0.18, 0.22, 0.41]}, "the_cell's_lowest_and_highest_optical_vibration_per_cm": {"PBEsol": [60, 858]}, "gap_eV": {"r²SCAN+rVV10": 2.35, "PBEsol": 1.99, "LDA": 2.0, "HSE06": 3.56, "dielectric-dependent hybrid": 3.23}, "dielectric-dependent_hybrid's_share_of_exact_exchange": 0.136, "space_group": {"r²SCAN+rVV10": "Imma", "PBEsol": "Imma", "LDA": "C2/m"}, "a_b_c_A": {"r²SCAN+rVV10": [4.567, 4.567, 2.862], "PBEsol": [4.583, 4.583, 2.851], "LDA": [4.481, 4.574, 2.832]}, "angles_deg": {"r²SCAN+rVV10": [90.0, 90.0, 87.0], "PBEsol": [90.0, 90.0, 86.9], "LDA": [90.0, 90.0, 87.2]}, "volume_per_formula_unit_A3": {"r²SCAN+rVV10": 29.8, "PBEsol": 29.89, "LDA": 28.98}, "mean_polar_shift_of_Ti_along_a_b_c_A": {"r²SCAN+rVV10": [0.0, 0.0, 0.0], "PBEsol": [0.0, 0.0, 0.0], "LDA": [0.0, 0.0, 0.0]}, "saddles_that_it_left": {"LDA": ["Imma, with a vibration that is unstable only if the strain follows, for a gain of 0.33 meV per formula unit"]}, "as_a_film": {"normal_along_a_b_c": [0.71, 0.71, 0.0], "mean_stress_in_the_plane_GPa": {"r²SCAN+rVV10": -19.8, "PBEsol": -18.1, "LDA": -19.9}, "energy_over_the_stress-free_cell_meV_per_formula_unit": {"r²SCAN+rVV10": 113.6, "PBEsol": 104.0, "LDA": 113.5}}, "what_explains_them_in_r²SCAN+rVV10": {"by_element": {"Ti": {"mean_bond_A": 1.913, "shortest_bond_A": 1.839, "coordination": 5.7, "largest_shift_A": 0.21, "mean_PBEsol_born_charge_along_a_b_c_e": [5.9, 5.9, 7.3]}, "O": {"largest_shift_A": 0.05, "mean_PBEsol_born_charge_along_a_b_c_e": [-2.95, -2.95, -3.65]}}, "framework's_bonds": {"ideal": 48, "lost": 0, "new": 0}, "valence_edge": {"over_the_mean_potential_at_the_oxygen_cores_eV": 122.79, "elements'_shares": {"O": 0.96}}, "conduction_edge": {"over_the_mean_potential_at_the_oxygen_cores_eV": 125.15, "elements'_shares": {"Ti": 0.93, "O": 0.07}}}, "changes": {"from": "rutile TiO₂, as a (110) film at 0% biaxial strain", "1000 over the static permittivity normal to the film": {"r²SCAN+rVV10": 9.5, "PBEsol": 12.0, "LDA": 7.8, "methods_agree_on_the_sign": "yes"}, "1000 over the mean static permittivity": {"r²SCAN+rVV10": 10.5, "PBEsol": 11.3, "LDA": 9.2, "methods_agree_on_the_sign": "yes"}, "the permittivity between fields of ±1 MV/cm normal to the film": {"r²SCAN+rVV10": -114.9, "PBEsol": -158.7, "LDA": -82.2, "methods_agree_on_the_sign": "yes"}, "the gap, in eV": {"r²SCAN+rVV10": 0.14, "PBEsol": 0.12, "LDA": 0.16, "HSE06": 0.16, "dielectric-dependent hybrid": 0.23, "methods_agree_on_the_sign": "yes"}}, "r²SCAN+rVV10_structure": {"cell_A": [[4.684, 4.684, 0.0], [4.446, -4.446, 0.0], [-4.565, -0.119, -5.724]], "fractional_positions": {"Ti": "0.4064 0.8750 0.7500; 0.1250 0.6250 0.2500; 0.8436 0.3750 0.7500; 0.2244 0.2499 0.4999; 0.6250 0.1250 0.2500; 0.0256 0.0001 0.0001; 0.7754 0.7499 0.4999; 0.4746 0.5001 0.0001", "O": "0.3745 0.1781 0.7500; 0.3745 0.5719 0.7500; 0.0587 0.7512 0.5025; 0.4486 0.7478 0.4955; 0.1250 0.3216 0.2500; 0.1250 0.9284 0.2500; 0.1913 0.4988 0.9975; 0.8755 0.0719 0.7500; 0.8755 0.6781 0.7500; 0.5469 0.2478 0.4955; 0.9437 0.2512 0.5025; 0.6250 0.4284 0.2500; 0.3063 0.9988 0.9975; 0.7031 0.0022 0.0045; 0.6250 0.8216 0.2500; 0.8014 0.5022 0.0045"}}, "notes_on_the_results": {"doubts": ["The functionals end in different space groups, which adds to their differences."]}, "run_times": ["a search with the learned potential PET-MAD, 2 runs (24 atoms): 52 to 63 s each on 16 vCPUs (AMD EPYC, Intel Xeon).", "PBEsol relaxation in VASP, 7 runs (24 atoms): 188 to 577 s each on 16 vCPUs (AMD EPYC, Intel Xeon).", "PBEsol forces on displaced atoms in VASP, 11 runs (24 atoms): 512 to 979 s each on 16 vCPUs (AMD EPYC, Intel Xeon).", "r²SCAN+rVV10 relaxation in VASP, 2 runs (24 atoms): 1,086 to 1,492 s each on 16 vCPUs (AMD EPYC).", "PBEsol permittivity and Born charges by perturbation theory in VASP, 3 runs (24 atoms): 947 to 1,226 s each on 16 vCPUs (AMD EPYC, Intel Xeon).", "r²SCAN+rVV10 forces on displaced atoms in VASP, 6 runs (24 atoms): 442 to 1,002 s each on 16 vCPUs (AMD EPYC, Intel Xeon).", "r²SCAN+rVV10 relaxation under constant forces in VASP (24 atoms): 1,532 s on 16 vCPUs (AMD EPYC).", "r²SCAN+rVV10 levels on a fine mesh in VASP (24 atoms): 548 s on 16 vCPUs (AMD EPYC).", "PBEsol relaxation under constant forces in VASP (24 atoms): 229 s on 16 vCPUs (AMD EPYC).", "PBEsol levels on a fine mesh in VASP, 3 runs (24 atoms): 196 to 295 s each on 16 vCPUs (AMD EPYC).", "LDA relaxation in VASP, 3 runs (24 atoms): 280 to 877 s each on 16 vCPUs (AMD EPYC, Intel Xeon).", "LDA forces on displaced atoms in VASP, 5 runs (24 atoms): 122 to 1,462 s each on 16 vCPUs (AMD EPYC, Intel Xeon).", "LDA permittivity and Born charges by perturbation theory in VASP (24 atoms): 958 s on 16 vCPUs (AMD EPYC).", "LDA relaxation under constant forces in VASP (24 atoms): 295 s on 16 vCPUs (AMD EPYC).", "LDA levels on a fine mesh in VASP (24 atoms): 139 s on 16 vCPUs (Intel Xeon).", "HSE06 single point in VASP, 2 runs (24 atoms): 623 to 667 s each on 32 vCPUs (AMD EPYC).", "dielectric-dependent hybrid single point in VASP (24 atoms): 471 s on 32 vCPUs (AMD EPYC)."]}